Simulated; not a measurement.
{"formula": "Ge2SeS3", "space_group": "Cm", "property": "Seebeck coefficient against doping and temperature", "of": {"carriers": "electrons"}, "method": {"name": "Boltzmann equation at a constant relaxation time, on HSE06's bands with spin–orbit coupling, as our own script fitted them to its levels and r²SCAN's", "program": "The DFT code and BoltzTraP2 26.3.1"}, "notes": ["BoltzTraP2 interpolated the bands from 333 k-points that symmetry leaves distinct, and misses further points near the edges by about 1 meV.", "Each mass is that of one parabolic band with as many electrons and the same conductivity or Seebeck coefficient.", "The values without an axis are for grains of all orientations side by side. In so low a symmetry the axes are the conductivity's principal ones, which are found anew at each doping and temperature.", "While one sign of carrier conducts, the coefficient depends on how the relaxation time changes with energy, and not on its length. The second set of values has scattering in proportion to the density of states, which in doped crystals missed measurements by more, nearly always falling short, and sometimes had the wrong sign.", "Doping only moves the Fermi level in the static crystal's bands, which is crude at 10²¹ per cm³. Phonon drag and polarons are left out, and whether the crystal can be so doped or so heated isn't calculated.", "The remaining notes are on the crystal's structure and ground state.", "The gap in r²SCAN+rVV10 is typically 20 to 30% too narrow, by our tests."], "caution": "Some of these results are doubtful; see the notes after them.", "values": {"net_doping_per_cm3": [1e+18, 1e+19, 1e+20, 1e+21], "seebeck_coefficient_microvolt_per_K": {"300 K": [-423, -230, -79, -36], "600 K": [-515, -319, -143, -66], "900 K": [-577, -380, -197, -94]}, "seebeck_coefficient_with_scattering_by_density_of_states_microvolt_per_K": {"300 K": [-373, -184, -47, 22], "600 K": [-460, -265, -93, 18], "900 K": [-511, -314, -129, 6]}, "seebeck_coefficient_by_axis_microvolt_per_K": {"best conducting": {"300 K": [-422, -230, -79, -40], "600 K": [-515, -319, -144, -71], "900 K": [-579, -382, -200, -98]}, "second": {"300 K": [-424, -231, -80, -45], "600 K": [-515, -319, -140, -80], "900 K": [-570, -373, -186, -112]}, "third": {"300 K": [-423, -231, -79, -18], "600 K": [-516, -320, -144, -39], "900 K": [-581, -385, -203, -64]}}, "conductivity_over_relaxation_time_1e18_per_ohm_m_s": {"300 K": [0.048, 0.47, 4.4, 30], "600 K": [0.045, 0.44, 4.2, 29], "900 K": [0.041, 0.41, 3.9, 28]}, "conductivity_over_relaxation_time_by_axis_1e18_per_ohm_m_s": {"best conducting": {"300 K": [0.06, 0.59, 5.4, 40], "600 K": [0.056, 0.55, 5.2, 39], "900 K": [0.051, 0.51, 4.9, 37]}, "second": {"300 K": [0.043, 0.42, 4.0, 27], "600 K": [0.04, 0.4, 3.8, 27], "900 K": [0.036, 0.36, 3.4, 27]}, "third": {"300 K": [0.041, 0.41, 3.8, 22], "600 K": [0.038, 0.38, 3.6, 21], "900 K": [0.036, 0.36, 3.4, 20]}}, "fermi_level_above_the_conduction_band_bottom_eV": {"300 K": [-0.06, 0.0, 0.12, 0.46], "600 K": [-0.18, -0.06, 0.1, 0.44], "900 K": [-0.32, -0.14, 0.07, 0.41]}, "conductivity_mass_in_electron_masses": {"300 K": [0.59, 0.6, 0.64, 0.95], "600 K": [0.63, 0.63, 0.67, 0.97], "900 K": [0.69, 0.69, 0.73, 1.0]}, "seebeck_mass_in_electron_masses": {"300 K": [0.58, 0.58, 0.59, 1.2], "600 K": [0.59, 0.59, 0.61, 1.1], "900 K": [0.64, 0.64, 0.67, 1.1]}, "highest_power_factor_over_relaxation_time_1e10_W_per_m_K2_s": {"300 K": 3.9, "600 K": 13, "900 K": 25}, "doping_at_that_power_factor_per_cm3": {"300 K": 1e+21, "600 K": 1e+21, "900 K": 1e+21}, "seebeck_coefficient_at_that_power_factor_microvolt_per_K": {"300 K": -36, "600 K": -66, "900 K": -94}, "with_a_coefficient_of_at_least_100_microvolt_per_K": {"highest_power_factor_over_relaxation_time_1e10_W_per_m_K2_s": {"300 K": 3.1, "600 K": 8.6, "900 K": 23}, "doping_at_that_power_factor_per_cm3": {"300 K": 4e+19, "600 K": 1e+20, "900 K": 8e+20}, "seebeck_coefficient_at_that_power_factor_microvolt_per_K": {"300 K": -135, "600 K": -131, "900 K": -100}}, "gap_of_these_bands_eV": 2.66}, "structure": {"cell": {"a": 10.684, "b": 5.924, "c": 6.087, "beta": 123.72}, "sites": [["Ge", "4b", 0, 0.2481, 0], ["Se", "2a", 0.367, 0, 0.6424], ["S", "2a", 0.1325, 0, 0.9321], ["S", "2a", 0.6237, 0, 0.3258], ["S", "2a", 0.8732, 0, 0.0813]], "relaxed_in": "r²SCAN+rVV10", "starting_structure": "a calculated one from the Open Quantum Materials Database"}, "ground_state": {"method": "r²SCAN+rVV10", "program": "dft", "energy_above_hull_meV_per_atom": 42, "magnetic_order": "none"}, "notes_on_the_results": {"notes": ["The bands are r²SCAN's, corrected by a fit to HSE06's own levels at 61 k-points. Near the edges the fit misses a point that is left out of it by about 2 meV, on average.", "The bands have a gap of 2.66 eV, against a gap of 1.89 eV in r²SCAN with spin–orbit coupling.", "Within 0.3 eV of their bottom, the conduction bands have minima at the zone-boundary point k = (1, 0, 0) (one valley). Here k is in the reciprocal axes of the conventional cell. Valleys with a barrier of under 15 meV between them count as one.", "The highest power factor is sought among the dopings of 10¹⁷ to 10²¹ per cm³ that give the coefficient the carriers' own sign, and leave the Fermi level within 0.5 eV of the gap. At 300, 600 and 900 K it is still rising at one of those limits. At 300, 600 and 900 K its coefficient is under 100 μV/K in size, so the carriers' own conduction of heat would leave a poor thermoelectric."], "on_the_method": {"known_error": "In our only tests with gaps over 1 eV in r²SCAN, on three oxides and TiCoSb, whose gaps reach 2.2 eV, it fell short of all 14 measured coefficients, typically by a third."}}, "run_times": {"this_property": ["r²SCAN single point, 2 runs (6 atoms): 11 s (60 k-points) and 15 s (240 k-points) on 4 vCPUs (AMD EPYC).", "r²SCAN single point with band energies, 3 runs (6 atoms, 60 k-points): from 10 s (bands at 21 k-points) to 18 s (bands at 117 k-points) on 4 vCPUs (AMD EPYC), summing to 38 s.", "r²SCAN+SOC single point with band energies, 4 runs (6 atoms, 60 k-points): from 12 s (bands at 45 k-points) to 32 s (bands at 212 k-points) on 16 vCPUs (AMD EPYC), summing to 82 s.", "r²SCAN+SOC single point with band energies, 2 runs (6 atoms, 60 k-points): 21 s (bands at 7 k-points) and 23 s (bands at 13 k-points) on 4 vCPUs (AMD EPYC).", "Gaussian-process model of a hybrid's correction to the bands, 3 runs: 1 to 2 s each on 4 vCPUs (AMD EPYC), summing to 4 s.", "HSE06+SOC single point with band energies, 2 runs (6 atoms, 36 k-points, light settings): 2.5 min (bands at 20 k-points) and 2.9 min (bands at 28 k-points) on 16 vCPUs (AMD EPYC).", "BoltzTraP2, band interpolation and Boltzmann transport (6 atoms, 12 bands, 333 irreducible k-points): 6 s on 4 vCPUs (AMD EPYC).", "BoltzTraP2, band interpolation and search for valleys (6 atoms, 12 bands, 333 irreducible k-points): 3 s on 4 vCPUs (AMD EPYC).", "Together these used 1.9 vCPU-hours."]}}